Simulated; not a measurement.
{"formula": "MnTh2Se5", "space_group": "C2/c", "property": "refractive index and optical absorption", "method": {"name": "r²SCAN+rVV10 by independent particles, moved to HSE06's gap, without excitons, local fields, phonons or spin–orbit coupling", "program": "dft", "known_error": "We have no test on magnets, and in our tests on 54 other crystals with direct gaps over 1.2 eV, it missed the refractive index measured below the gap by 3% on average."}, "notes": ["In a magnet one shift for all transitions is crude, and those within an ion's own shell, which colour many such crystals, are missing.", "The onsets share the error of HSE06's gap. In our tests on eight chalcogenides of divalent manganese, HSE06 missed the measured gap by 0.3 eV on average, and was about 1 eV too narrow in the one oxide.", "Coordinates of k are in the reciprocal axes of the conventional cell.", "The remaining notes are on the crystal's structure and ground state.", "Without a U, the gap in r²SCAN+rVV10 of a compound with moments on an open d shell can be several times too narrow.", "r²SCAN+rVV10 can choose the wrong magnetic order, or give one to a crystal that really has none."], "values": {"refractive_index_at_long_wavelengths": 2.92, "electronic_permittivity": 8.54, "refractive_index_at_589_nm": 3.24, "refractive_index_at_589_nm_by_polarisation": {"along b": 3.18, "nearly perpendicular to the bc plane": 3.25, "at 9° from c": 3.3}, "birefringence_at_long_wavelengths": 0.079, "birefringence_at_589_nm": 0.12, "abbe_number": null, "onset_of_direct_absorption_at_1_per_μm_eV": 2.43, "onset_above_band_gap_eV": 0.64, "onset_of_direct_absorption_at_10_per_μm_eV": 2.9, "direct_absorption_at_589_nm_per_μm": 0, "efficiency_of_an_ideal_solar_cell_0.5_μm_thick_by_direct_absorption_percent": 10.0}, "structure": {"cell": {"a": 15.727, "b": 6.733, "c": 7.546, "beta": 96.25}, "sites": [["Mn", "4c", 0.25, 0.25, 0], ["Th", "8f", 0.1041, 0.2224, 0.578], ["Se", "4e", 0, 0.0783, 0.25], ["Se", "8f", 0.0881, 0.3774, 0.9296], ["Se", "8f", 0.22, 0.0806, 0.3131]], "relaxed_in": "r²SCAN+rVV10", "starting_structure": "a calculated one from the Alexandria database"}, "ground_state": {"method": "r²SCAN+rVV10", "program": "dft", "energy_above_hull_meV_per_atom": 0, "magnetic_order": "antiferromagnetic"}, "notes_on_the_results": {"notes": ["Every transition is moved up by 0.77 eV, which makes the least direct gap 2.31 eV, as in HSE06. The band gap in HSE06 is 1.79 eV, and without phonons nothing is absorbed between the two.", "The transition across r²SCAN+rVV10's least direct gap, at the zone-boundary point k = (0.5, 0.5, 0), is weak: its Kane energy 2|p|²/m is 0.01 eV, as a mean over polarisations. The first transition at that point whose mean Kane energy is 1 eV or more lies 1.45 eV higher.", "Some polarisation reaches 1 per μm at 2.37 eV, and at 2.47 eV all of them do, a spread of 0.10 eV. The first polarisation lies at 19° from c and the last along b, 90° apart.", "Up to 9 eV, the mean ε₂, smoothed by 0.1 eV, has a peak of 12 at 4.5 eV.", "The mean index rises by 0.3888 from 656 to 486 nm, for an Abbe number of 5.8, which doesn't count, since the crystal absorbs at or near those wavelengths.", "Sunlight (AM1.5G) offers 19.9 mA/cm² above the band gap of 1.79 eV, of which a film 500 nm thick on a mirror, with no reflection at its front, absorbs 7.4 by direct transitions. With only the radiative loss of a perfect absorber with that gap, a film's efficiency would be 10.0%. With so indirect a gap a real film also absorbs with a phonon's help, as silicon does, and could be far more efficient."]}, "run_times": {"this_property": ["HSE06 single point with band energies (16 atoms, 18 k-points, bands at 5 k-points, spin-polarised): 89 s on 16 vCPUs (Intel Xeon).", "PBEsol+U single point (16 atoms, 6 k-points, spin-polarised): 11 s on 4 vCPUs (Intel Xeon).", "HSE06 single point (16 atoms, 18 k-points, spin-polarised): 58 s on 16 vCPUs (Intel Xeon).", "r²SCAN+rVV10 single point with independent-particle optics (16 atoms, 100 k-points, 250 bands, k·p interpolation between the k-points, spin-polarised): 4.3 min on 16 vCPUs (Intel Xeon).", "r²SCAN+rVV10 single point with independent-particle optics (16 atoms, 100 k-points, 1 k-point for the optics, 86 empty bands, spin-polarised): 3.1 min on 16 vCPUs (Intel Xeon).", "Together these used 2.6 vCPU-hours."]}}